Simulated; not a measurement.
{"material": "amorphous Hf₀.₉Ca₀.₁O₁.₉ on Si", "family": "amorphous insulators on silicon, germanium and other cubic channels", "design": {"channel": "Si", "host": "Hf", "guest": "Ca", "share": 0.1, "nitrogen": 0}, "what": "one periodic stack of amorphous Hf₀.₉Ca₀.₁O₁.₉ and Si(001), with two interfaces", "formula": "Ca4Hf35O90Si88", "method": "A stack is periodic, with two abrupt interfaces on Si(001), and has no native oxide, interlayer, hydrogen or fixed charge. The insulator has just enough extra anions to take the electrons of the faces' cut bonds. The insulator was melted and quenched between the faces by the learned potential PET-MAD, with every mass set to 25 u, under restraints that keep the channel whole, its back bonds free of anions, the anions apart and the film unpolarised. Then r²SCAN relaxed it for up to about eight steps at one k-point, with the channel's inner planes held, and lined up the two sides by the potentials at their atoms. The insulator's edges are medians over 6 cells of the glass alone, which PET-MAD quenched and r²SCAN relaxed. They are from PBE0 with 1/ε∞ of exact exchange, in one snapshot of PET-MAD's zero-point and 300 K vibrations. The channel's edges are HSE06's at r²SCAN's lattice, with the valence edge raised as spin–orbit coupling raises r²SCAN's. The code is our DFT code, but for the channel's lattice and spin–orbit shift and the glass's ε∞, which are VASP's.", "check_against_measurements": {"summary": "This method failed its check, against internal photoemission from one group on 12 channels and photoemission from seven groups on silicon. Between channels, a change in the insulator's conduction edge over the channel's valence edge was 0.68 eV off (root mean square), where 0.5 was allowed and predicting no change gives 0.70. A change of insulator was 0.69 eV off for electrons, against 0.64, and 0.87 for holes, against 0.92. Without silica, both were about twice as far off as predicting no change. Against internal photoemission, the conduction edges of insulators other than silica lay 0.5 eV too low on silicon, on average, and 0.5 eV too high on germanium. Barriers for holes were 0.7 eV too high on average, and Al₂O₃'s and HfO₂'s on silicon 0.9 to 2.3 eV too high. Nine of the alloy channels weren't compared, SiGe among them. The channel's gap, which the barrier for electrons subtracts, is unchecked, as are the density, the permittivity and the bonds.", "properties": {}}, "caveats": ["The potential feels no long-range field, and it sets where the ions near the interface end up, and so the interface's dipole. Melting eight pairs again in r²SCAN moved their mean barriers by up to 0.7 eV, and the standard errors leave that out.", "A stack has a gap if r²SCAN gives it over 0.3 eV at its one k-point. The others are averaged in, and the mean is unsound if they are the majority.", "By our own rule, a cell is partly crystallised if its cations' strongest Bragg peak is over half a perfect crystal's. Glassy ones have 0.15 to 0.4 of it, and some lie between.", "The hybrid's gaps of these glasses can miss those of real films by about 2 eV either way. Silica's is 9.9 eV against a measured 8.9 (Afanas'ev and Stesmans, 2000)."], "against_photoemission": "This very pair wasn't compared. In the check's HfO₂ on Si, the insulator's conduction edge over the channel's valence edge is 0.65 eV below the median of 3 series of measurements (whose values span 0.1 eV), and the barrier for holes is 1.12 eV above the median of 6 series of measurements (whose values span 0.6 eV). In the check's Hf₀.₉Si₀.₁O₂ on Si, the insulator's conduction edge over the channel's valence edge is 0.25 eV below one group's measured value, and the barrier for holes is 0.63 eV above one group's measured value. This design may miss by another amount.", "this_stack": {"electron_barrier_ev": 1.291, "hole_barrier_ev": 3.828, "r2scan_gap_at_one_k_point_ev": 1.247}, "mean_of_all_stacks": {"electron_barrier_ev": 1.616, "hole_barrier_ev": 3.502, "percent_with_a_gap": 100.0}, "partly_crystallised": false, "strongest_bragg_peak_of_the_cations": 0.313, "mean_atom_of_the_channel_faces": {"bonds_to_insulator_anions": 2.0, "bonds_to_insulator_cations": 0.0, "bonds_along_the_face": 0.0, "share_with_under_four_bonds": 0.0}, "largest_force_left_ev_angstrom": 0.438, "quench_ps": 13.8, "structure_from_learned_potential": {"lattice_angstrom": [[10.88, 0.0, 0.0], [0.0, 10.88, 0.0], [0.0, 0.0, 30.308]], "sites_fractional": [["Si", 0.9812, 0.9836, 0.4518], ["Si", 0.2776, 0.2722, 0.4474], ["Si", 0.0392, 0.5213, 0.4549], ["Si", 0.2368, 0.7381, 0.453], ["Si", 0.5221, 0.0305, 0.4544], ["Si", 0.7325, 0.2318, 0.4423], ["Si", 0.486, 0.4755, 0.4498], ["Si", 0.7645, 0.7865, 0.45], ["Si", 0.133, 0.3817, 0.4047], ["Si", 0.3789, 0.1243, 0.4049], ["Si", 0.1261, 0.8757, 0.407], ["Si", 0.376, 0.6251, 0.4076], ["Si", 0.6236, 0.3762, 0.4014], ["Si", 0.8767, 0.1191, 0.4027], ["Si", 0.6229, 0.8863, 0.4054], ["Si", 0.8765, 0.6248, 0.4118], ["Si", 0.0026, 0.253, 0.3608], ["Si", 0.2501, 0.9992, 0.3608], ["Si", 0.999, 0.7485, 0.3619], ["Si", 0.2542, 0.5047, 0.3589], ["Si", 0.4989, 0.2492, 0.3581], ["Si", 0.7498, 0.0003, 0.3577], ["Si", 0.4999, 0.7516, 0.3616], ["Si", 0.7551, 0.5045, 0.3611], ["Si", 0.125, 0.125, 0.3141], ["Si", 0.375, 0.375, 0.3141], ["Si", 0.125, 0.625, 0.3141], ["Si", 0.375, 0.875, 0.3141], ["Si", 0.625, 0.125, 0.3141], ["Si", 0.875, 0.375, 0.3141], ["Si", 0.625, 0.625, 0.3141], ["Si", 0.875, 0.875, 0.3141], ["Si", 0.0, 0.0, 0.2692], ["Si", 0.25, 0.25, 0.2692], ["Si", 0.0, 0.5, 0.2692], ["Si", 0.25, 0.75, 0.2692], ["Si", 0.5, 0.0, 0.2692], ["Si", 0.75, 0.25, 0.2692], ["Si", 0.5, 0.5, 0.2692], ["Si", 0.75, 0.75, 0.2692], ["Si", 0.125, 0.375, 0.2244], ["Si", 0.375, 0.125, 0.2244], ["Si", 0.125, 0.875, 0.2244], ["Si", 0.375, 0.625, 0.2244], ["Si", 0.625, 0.375, 0.2244], ["Si", 0.875, 0.125, 0.2244], ["Si", 0.625, 0.875, 0.2244], ["Si", 0.875, 0.625, 0.2244], ["Si", 0.0, 0.25, 0.1795], ["Si", 0.25, 0.0, 0.1795], ["Si", 0.0, 0.75, 0.1795], ["Si", 0.25, 0.5, 0.1795], ["Si", 0.5, 0.25, 0.1795], ["Si", 0.75, 0.0, 0.1795], ["Si", 0.5, 0.75, 0.1795], ["Si", 0.75, 0.5, 0.1795], ["Si", 0.125, 0.125, 0.1346], ["Si", 0.375, 0.375, 0.1346], ["Si", 0.125, 0.625, 0.1346], ["Si", 0.375, 0.875, 0.1346], ["Si", 0.625, 0.125, 0.1346], ["Si", 0.875, 0.375, 0.1346], ["Si", 0.625, 0.625, 0.1346], ["Si", 0.875, 0.875, 0.1346], ["Si", 0.004, 0.999, 0.0899], ["Si", 0.2532, 0.2497, 0.0863], ["Si", 0.9977, 0.5041, 0.0883], ["Si", 0.2473, 0.7471, 0.0885], ["Si", 0.4958, 0.0043, 0.0895], ["Si", 0.7556, 0.2467, 0.0911], ["Si", 0.505, 0.4943, 0.0883], ["Si", 0.7479, 0.747, 0.0903], ["Si", 0.1224, 0.3775, 0.0436], ["Si", 0.3827, 0.1265, 0.0382], ["Si", 0.1153, 0.8698, 0.0425], ["Si", 0.3771, 0.6198, 0.045], ["Si", 0.6354, 0.364, 0.0443], ["Si", 0.886, 0.1298, 0.0459], ["Si", 0.6213, 0.8734, 0.0481], ["Si", 0.8685, 0.6288, 0.0421], ["Si", 0.9893, 0.2667, 0.9952], ["Si", 0.2662, 0.9716, 0.0008], ["Si", 0.9493, 0.7874, 0.9959], ["Si", 0.2495, 0.4996, 0.9989], ["Si", 0.5551, 0.2145, 0.9938], ["Si", 0.7521, 0.001, 0.0089], ["Si", 0.4798, 0.7693, 0.0023], ["Si", 0.7764, 0.4705, 0.9989], ["O", 0.1396, 0.9991, 0.7383], ["Hf", 0.1821, 0.5125, 0.7172], ["Hf", 0.874, 0.852, 0.6263], ["O", 0.1304, 0.6373, 0.4672], ["Hf", 0.3129, 0.7134, 0.637], ["Hf", 0.6306, 0.4087, 0.9053], ["O", 0.8031, 0.0223, 0.6142], ["O", 0.4769, 0.7391, 0.6719], ["O", 0.2257, 0.5547, 0.622], ["Ca", 0.8429, 0.1825, 0.831], ["Hf", 0.1504, 0.1113, 0.906], ["O", 0.9463, 0.1861, 0.6824], ["O", 0.6474, 0.5344, 0.8491], ["O", 0.4695, 0.0006, 0.5044], ["O", 0.5895, 0.0951, 0.802], ["O", 0.0924, 0.255, 0.7667], ["O", 0.2028, 0.4596, 0.8836], ["O", 0.9739, 0.51, 0.5873], ["O", 0.522, 0.7246, 0.9535], ["Hf", 0.116, 0.3922, 0.8272], ["Hf", 0.186, 0.9882, 0.6292], ["O", 0.2702, 0.6747, 0.7101], ["Hf", 0.6356, 0.1321, 0.7314], ["Hf", 0.7548, 0.6883, 0.5476], ["O", 0.2087, 0.0045, 0.9532], ["O", 0.6284, 0.2775, 0.6906], ["O", 0.2665, 0.8813, 0.6788], ["O", 0.9576, 0.0121, 0.8022], ["O", 0.8992, 0.783, 0.5697], ["O", 0.2186, 0.2181, 0.4918], ["Hf", 0.8329, 0.4945, 0.8373], ["O", 0.27, 0.1203, 0.6654], ["O", 0.0673, 0.3986, 0.6824], ["O", 0.0669, 0.2104, 0.8514], ["Hf", 0.3326, 0.0397, 0.7222], ["O", 0.684, 0.8235, 0.6214], ["Hf", 0.1235, 0.0928, 0.7986], ["O", 0.3168, 0.3709, 0.8131], ["O", 0.815, 0.3054, 0.4776], ["O", 0.8484, 0.6501, 0.7979], ["Hf", 0.4612, 0.5361, 0.5553], ["O", 0.0485, 0.0856, 0.6041], ["O", 0.8769, 0.8801, 0.464], ["O", 0.3939, 0.3599, 0.464], ["Ca", 0.2856, 0.3154, 0.6366], ["O", 0.6014, 0.1672, 0.6141], ["O", 0.181, 0.983, 0.8532], ["Hf", 0.4756, 0.5004, 0.8225], ["O", 0.7742, 0.3417, 0.8747], ["O", 0.9466, 0.2439, 0.5586], ["O", 0.6478, 0.579, 0.5882], ["O", 0.5411, 0.5249, 0.4968], ["O", 0.9163, 0.3737, 0.8004], ["O", 0.5585, 0.3588, 0.7832], ["O", 0.2269, 0.8279, 0.5958], ["Hf", 0.146, 0.4839, 0.5601], ["Hf", 0.6341, 0.6603, 0.6509], ["O", 0.7076, 0.5067, 0.9529], ["Hf", 0.2664, 0.8288, 0.8269], ["O", 0.1773, 0.3149, 0.5754], ["O", 0.2997, 0.198, 0.8932], ["O", 0.884, 0.3713, 0.9836], ["Ca", 0.5339, 0.1925, 0.5409], ["Hf", 0.9293, 0.8264, 0.8163], ["O", 0.6703, 0.6804, 0.7165], ["O", 0.456, 0.5246, 0.8971], ["O", 0.1273, 0.5089, 0.7775], ["Hf", 0.436, 0.2253, 0.8076], ["O", 0.3105, 0.0966, 0.7903], ["O", 0.2527, 0.0425, 0.5646], ["O", 0.5022, 0.0063, 0.697], ["Hf", 0.3626, 0.8929, 0.5493], ["O", 0.5964, 0.8215, 0.7765], ["Hf", 0.6028, 0.9225, 0.8268], ["O", 0.4743, 0.5594, 0.7563], ["Hf", 0.8464, 0.6558, 0.7308], ["Hf", 0.6332, 0.3486, 0.6223], ["O", 0.6863, 0.7703, 0.4962], ["Hf", 0.4727, 0.737, 0.7395], ["Hf", 0.6061, 0.9953, 0.6387], ["O", 0.9296, 0.819, 0.7426], ["O", 0.4624, 0.3759, 0.5901], ["Hf", 0.3449, 0.3679, 0.9091], ["O", 0.3282, 0.4075, 0.7012], ["O", 0.6261, 0.1424, 0.4685], ["O", 0.3718, 0.8687, 0.9903], ["O", 0.3923, 0.6695, 0.8282], ["O", 0.0361, 0.6378, 0.6989], ["O", 0.9896, 0.5133, 0.8685], ["O", 0.5673, 0.4879, 0.665], ["Hf", 0.0928, 0.6376, 0.907], ["O", 0.045, 0.2071, 0.95], ["O", 0.2492, 0.7428, 0.8914], ["Hf", 0.9392, 0.3102, 0.7329], ["O", 0.2975, 0.8011, 0.4963], ["O", 0.8047, 0.1901, 0.7557], ["O", 0.7274, 0.0114, 0.6957], ["O", 0.8352, 0.6673, 0.6547], ["O", 0.4695, 0.9526, 0.5985], ["O", 0.4629, 0.8706, 0.8657], ["Hf", 0.8958, 0.1791, 0.6196], ["Hf", 0.9407, 0.5039, 0.6507], ["O", 0.6921, 0.3311, 0.5584], ["O", 0.3541, 0.8667, 0.7659], ["O", 0.8487, 0.9006, 0.9846], ["O", 0.0292, 0.0437, 0.4975], ["O", 0.188, 0.5888, 0.9628], ["O", 0.7722, 0.8973, 0.8441], ["O", 0.8243, 0.3605, 0.6333], ["O", 0.0179, 0.7647, 0.8656], ["O", 0.8193, 0.5598, 0.5143], ["O", 0.3238, 0.3907, 0.9726], ["Ca", 0.9164, 0.0183, 0.7239], ["O", 0.6564, 0.1006, 0.9835], ["Hf", 0.8513, 0.3881, 0.5327], ["Hf", 0.1132, 0.1555, 0.5402], ["Hf", 0.5012, 0.3949, 0.7202], ["O", 0.4979, 0.3246, 0.8632], ["O", 0.4452, 0.2054, 0.7379], ["O", 0.5387, 0.2882, 0.9465], ["O", 0.1267, 0.7882, 0.7883], ["Hf", 0.1256, 0.8097, 0.7204], ["O", 0.0291, 0.8922, 0.6622], ["Hf", 0.4259, 0.7105, 0.8985], ["O", 0.2976, 0.5307, 0.5308], ["O", 0.0335, 0.4493, 0.5035], ["O", 0.9849, 0.7204, 0.9506], ["O", 0.428, 0.7046, 0.5829], ["O", 0.8546, 0.4727, 0.7163]]}, "structure_after_r2scan": {"lattice_angstrom": [[10.88, 0.0, 0.0], [0.0, 10.88, 0.0], [0.0, 0.0, 30.308]], "sites_fractional": [["Si", 0.9759, 0.9835, 0.4498], ["Si", 0.2699, 0.2759, 0.4498], ["Si", 0.0346, 0.5238, 0.4547], ["Si", 0.2333, 0.7388, 0.4532], ["Si", 0.5175, 0.0356, 0.4485], ["Si", 0.7321, 0.2305, 0.4411], ["Si", 0.4801, 0.4792, 0.4523], ["Si", 0.7602, 0.7883, 0.4481], ["Si", 0.129, 0.3836, 0.4055], ["Si", 0.3718, 0.1328, 0.4042], ["Si", 0.1242, 0.8765, 0.4071], ["Si", 0.3745, 0.6271, 0.4086], ["Si", 0.6207, 0.3798, 0.4038], ["Si", 0.8759, 0.1207, 0.4013], ["Si", 0.6197, 0.8867, 0.4032], ["Si", 0.8738, 0.6263, 0.412], ["Si", 0.0032, 0.2537, 0.3601], ["Si", 0.2492, 0.9997, 0.3605], ["Si", 0.9984, 0.748, 0.3616], ["Si", 0.2537, 0.5043, 0.3594], ["Si", 0.4995, 0.2525, 0.3583], ["Si", 0.7496, 0.0005, 0.3568], ["Si", 0.4983, 0.7501, 0.3607], ["Si", 0.7536, 0.5039, 0.3614], ["Si", 0.125, 0.125, 0.3141], ["Si", 0.375, 0.375, 0.3141], ["Si", 0.125, 0.625, 0.3141], ["Si", 0.375, 0.875, 0.3141], ["Si", 0.625, 0.125, 0.3141], ["Si", 0.875, 0.375, 0.3141], ["Si", 0.625, 0.625, 0.3141], ["Si", 0.875, 0.875, 0.3141], ["Si", 0.0, 0.0, 0.2692], ["Si", 0.25, 0.25, 0.2692], ["Si", 0.0, 0.5, 0.2692], ["Si", 0.25, 0.75, 0.2692], ["Si", 0.5, 0.0, 0.2692], ["Si", 0.75, 0.25, 0.2692], ["Si", 0.5, 0.5, 0.2692], ["Si", 0.75, 0.75, 0.2692], ["Si", 0.125, 0.375, 0.2244], ["Si", 0.375, 0.125, 0.2244], ["Si", 0.125, 0.875, 0.2244], ["Si", 0.375, 0.625, 0.2244], ["Si", 0.625, 0.375, 0.2244], ["Si", 0.875, 0.125, 0.2244], ["Si", 0.625, 0.875, 0.2244], ["Si", 0.875, 0.625, 0.2244], ["Si", 0.0, 0.25, 0.1795], ["Si", 0.25, 0.0, 0.1795], ["Si", 0.0, 0.75, 0.1795], ["Si", 0.25, 0.5, 0.1795], ["Si", 0.5, 0.25, 0.1795], ["Si", 0.75, 0.0, 0.1795], ["Si", 0.5, 0.75, 0.1795], ["Si", 0.75, 0.5, 0.1795], ["Si", 0.125, 0.125, 0.1346], ["Si", 0.375, 0.375, 0.1346], ["Si", 0.125, 0.625, 0.1346], ["Si", 0.375, 0.875, 0.1346], ["Si", 0.625, 0.125, 0.1346], ["Si", 0.875, 0.375, 0.1346], ["Si", 0.625, 0.625, 0.1346], ["Si", 0.875, 0.875, 0.1346], ["Si", 0.0043, 0.9987, 0.0901], ["Si", 0.2526, 0.2539, 0.0852], ["Si", 0.9967, 0.504, 0.0881], ["Si", 0.2486, 0.7458, 0.0885], ["Si", 0.4973, 0.0014, 0.0889], ["Si", 0.7564, 0.2458, 0.0909], ["Si", 0.5054, 0.493, 0.0881], ["Si", 0.746, 0.7471, 0.0901], ["Si", 0.1226, 0.3861, 0.0407], ["Si", 0.3812, 0.1242, 0.0385], ["Si", 0.1155, 0.8679, 0.0433], ["Si", 0.3805, 0.6204, 0.0442], ["Si", 0.6327, 0.3598, 0.0436], ["Si", 0.8869, 0.1286, 0.0454], ["Si", 0.6207, 0.8697, 0.0457], ["Si", 0.8635, 0.6257, 0.0423], ["Si", 0.9882, 0.2684, 0.9957], ["Si", 0.265, 0.9699, 0.0018], ["Si", 0.9522, 0.7811, 0.998], ["Si", 0.2581, 0.5064, 0.9954], ["Si", 0.5546, 0.204, 0.9952], ["Si", 0.7563, 0.9958, 0.0085], ["Si", 0.4771, 0.7673, 0.9989], ["Si", 0.7722, 0.4663, 0.9986], ["O", 0.1197, 0.9811, 0.7373], ["Hf", 0.1608, 0.4876, 0.7193], ["Hf", 0.8586, 0.8095, 0.6263], ["O", 0.1298, 0.6361, 0.4693], ["Hf", 0.2897, 0.6927, 0.6429], ["Hf", 0.6227, 0.394, 0.9067], ["O", 0.8027, 0.9815, 0.6195], ["O", 0.4506, 0.7264, 0.6801], ["O", 0.1576, 0.5611, 0.6263], ["Ca", 0.8174, 0.165, 0.8303], ["Hf", 0.1366, 0.1011, 0.9066], ["O", 0.9215, 0.1648, 0.6819], ["O", 0.6382, 0.5077, 0.8474], ["O", 0.4583, 0.007, 0.4978], ["O", 0.5693, 0.0694, 0.8053], ["O", 0.07, 0.2308, 0.7652], ["O", 0.2025, 0.4378, 0.8838], ["O", 0.9438, 0.4905, 0.5847], ["O", 0.5048, 0.7179, 0.9486], ["Hf", 0.1069, 0.3715, 0.83], ["Hf", 0.1649, 0.9651, 0.6286], ["O", 0.2443, 0.6501, 0.7121], ["Hf", 0.6093, 0.1088, 0.7343], ["Hf", 0.7294, 0.665, 0.5425], ["O", 0.2036, 0.005, 0.9546], ["O", 0.5926, 0.2442, 0.6894], ["O", 0.2418, 0.8577, 0.6797], ["O", 0.9339, 0.9955, 0.8013], ["O", 0.8744, 0.7501, 0.5679], ["O", 0.206, 0.2217, 0.4939], ["Hf", 0.8253, 0.4749, 0.8386], ["O", 0.2481, 0.0921, 0.6648], ["O", 0.0476, 0.3748, 0.6843], ["O", 0.0509, 0.1963, 0.8509], ["Hf", 0.3143, 0.0098, 0.7218], ["O", 0.662, 0.8025, 0.6253], ["Hf", 0.0982, 0.0733, 0.7986], ["O", 0.2973, 0.3417, 0.8109], ["O", 0.8133, 0.2924, 0.4794], ["O", 0.8314, 0.6297, 0.7979], ["Hf", 0.4594, 0.4951, 0.5606], ["O", 0.0318, 0.0694, 0.6032], ["O", 0.8706, 0.882, 0.4632], ["O", 0.3833, 0.3676, 0.4669], ["Ca", 0.2687, 0.28, 0.6355], ["O", 0.6602, 0.1503, 0.614], ["O", 0.1449, 0.9688, 0.8571], ["Hf", 0.4673, 0.4724, 0.8235], ["O", 0.7657, 0.3236, 0.8765], ["O", 0.9224, 0.2266, 0.5593], ["O", 0.6409, 0.5552, 0.5892], ["O", 0.5299, 0.5298, 0.5006], ["O", 0.8941, 0.354, 0.7996], ["O", 0.5376, 0.3217, 0.7828], ["O", 0.258, 0.8226, 0.5961], ["Hf", 0.1246, 0.4818, 0.5613], ["Hf", 0.596, 0.6405, 0.6506], ["O", 0.7023, 0.4971, 0.9517], ["Hf", 0.26, 0.8432, 0.8275], ["O", 0.1511, 0.313, 0.5776], ["O", 0.2898, 0.1792, 0.8884], ["O", 0.8827, 0.3716, 0.9826], ["Ca", 0.5656, 0.1516, 0.543], ["Hf", 0.9085, 0.8059, 0.8167], ["O", 0.6474, 0.6642, 0.7171], ["O", 0.4485, 0.5003, 0.8984], ["O", 0.1102, 0.4875, 0.7798], ["Hf", 0.4103, 0.1958, 0.8122], ["O", 0.2903, 0.0489, 0.7973], ["O", 0.2373, 0.0439, 0.5652], ["O", 0.4809, 0.9954, 0.6912], ["Hf", 0.3535, 0.9171, 0.5444], ["O", 0.5844, 0.8064, 0.7813], ["Hf", 0.585, 0.9014, 0.8328], ["O", 0.4591, 0.528, 0.7574], ["Hf", 0.8241, 0.6336, 0.7309], ["Hf", 0.6305, 0.3338, 0.6258], ["O", 0.6784, 0.7685, 0.4934], ["Hf", 0.4669, 0.7093, 0.7459], ["Hf", 0.6075, 0.9785, 0.639], ["O", 0.9108, 0.7988, 0.7425], ["O", 0.4527, 0.3365, 0.596], ["Hf", 0.3408, 0.3437, 0.912], ["O", 0.3074, 0.3866, 0.6982], ["O", 0.6271, 0.1369, 0.4659], ["O", 0.3697, 0.8687, 0.9886], ["O", 0.3962, 0.6437, 0.8301], ["O", 0.014, 0.6148, 0.7037], ["O", 0.9854, 0.4866, 0.8693], ["O", 0.5608, 0.4633, 0.6701], ["Hf", 0.0801, 0.6238, 0.9051], ["O", 0.0435, 0.2095, 0.95], ["O", 0.2174, 0.7303, 0.8802], ["Hf", 0.9167, 0.2905, 0.7322], ["O", 0.2913, 0.8041, 0.4973], ["O", 0.7791, 0.1717, 0.755], ["O", 0.7037, 0.9886, 0.6998], ["O", 0.8154, 0.6409, 0.6563], ["O", 0.4922, 0.9705, 0.5857], ["O", 0.4295, 0.8529, 0.8659], ["Hf", 0.8702, 0.1548, 0.6195], ["Hf", 0.9357, 0.4905, 0.6502], ["O", 0.6706, 0.332, 0.5574], ["O", 0.3397, 0.8426, 0.7624], ["O", 0.8539, 0.895, 0.9834], ["O", 0.0234, 0.0415, 0.4961], ["O", 0.2335, 0.5982, 0.9518], ["O", 0.7566, 0.8811, 0.8468], ["O", 0.8151, 0.3459, 0.6347], ["O", 0.9748, 0.7317, 0.8679], ["O", 0.7998, 0.5441, 0.5081], ["O", 0.3187, 0.3804, 0.9744], ["Ca", 0.8952, 0.9983, 0.7232], ["O", 0.6589, 0.0946, 0.9822], ["Hf", 0.8363, 0.3802, 0.5345], ["Hf", 0.0942, 0.1536, 0.5406], ["Hf", 0.4759, 0.3667, 0.7211], ["O", 0.4861, 0.3029, 0.8635], ["O", 0.4122, 0.1728, 0.742], ["O", 0.5283, 0.2721, 0.9466], ["O", 0.1089, 0.7859, 0.7922], ["Hf", 0.1053, 0.7866, 0.724], ["O", 0.0166, 0.8584, 0.6586], ["Hf", 0.3872, 0.6787, 0.9004], ["O", 0.2915, 0.5256, 0.5438], ["O", 0.024, 0.4507, 0.5033], ["O", 0.999, 0.7036, 0.9554], ["O", 0.4333, 0.6295, 0.6073], ["O", 0.8359, 0.4526, 0.7159]]}, "definitions": "The barrier for holes is the channel's valence edge less the insulator's, and that for electrons is the insulator's conduction edge less the channel's. By our own rule, the glass's valence edge passes over one filled level for every 20 anions, which in oxides usually puts it 0.2 to 0.7 eV under the highest, and with nitrogen can put it further. Its conduction edge passes over up to as many empty levels that are spread over fewer than ten atoms.", "run_times": ["r²SCAN and HSE06 on the channel's crystal in our DFT code (8 atoms): 26 s on 16 vCPUs (Intel Xeon).", "melt, quench and vibrations of the glass with PET-MAD, 6 runs (99 atoms): 1,165 to 2,119 s each on 4 vCPUs (AMD EPYC, Intel Xeon).", "r²SCAN relaxation of the glass in our DFT code, 6 runs (99 atoms): 106 to 568 s each on 16 vCPUs (AMD EPYC, Intel Xeon).", "levels of the glass in our DFT code, once with HSE06 and twice with dielectric-dependent PBE0, 6 runs (99 atoms): 459 to 1,024 s each on 16 vCPUs (AMD EPYC, Intel Xeon).", "melt and quench of the insulator on the channel with PET-MAD, 10 runs (217 atoms): 577 to 1,484 s each on 16 vCPUs (AMD EPYC, Intel Xeon).", "r²SCAN relaxation of the stack in our DFT code, 10 runs (217 atoms): 171 to 624 s each on 16 vCPUs (AMD EPYC, Intel Xeon)."]}